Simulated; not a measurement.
{"formula": "NdMg5Ni", "space_group": "Cmcm", "property": "plasma frequency and Fermi velocity", "method": {"name": "r²SCAN", "program": "Our DFT code and BoltzTraP2 26.3.1", "known_error": "In our tests on 28 metals, its plasma frequencies missed the measured ones by 13% in the median and were mostly too high, most of all in the magnets Fe and FeSn, at 1.7 and 2.6 times the measured."}, "notes": ["BoltzTraP2 interpolated the bands from 2112 irreducible k-points. The sums over the Fermi surface are at 300 K, without spin–orbit coupling. The plasma frequency is Drude's, unscreened. All electrons are taken to have one mean free path λ, which isn't calculated. Correlations that make electrons heavier are left out.", "The remaining notes are on the crystal's structure and ground state.", "Nd is calculated as trivalent, with its 4f electrons held in the core, so their moment and levels are left out. Its PAW file is pslibrary's, regenerated with an added f projector that was set by agreement with VASP."], "structure": {"cell": {"a": 4.529, "b": 9.937, "c": 13.605}, "sites": [["Nd", "4c", 0, 0.1106, 0.25], ["Mg", "4a", 0, 0, 0], ["Mg", "8f", 0, 0.2905, 0.5762], ["Mg", "8f", 0, 0.4043, 0.1407], ["Ni", "4c", 0, 0.83, 0.25]], "relaxed_in": "r²SCAN", "starting_structure": "a measured one from the Crystallography Open Database"}, "values": {"plasma_frequency_eV": 3.43, "rms_fermi_velocity_1e5_m_per_s": 5.0, "resistivity_times_mean_free_path_1e-16_ohm_m2": 22.7, "lowest_plasma_frequency_eV": 2.38, "highest_plasma_frequency_eV": 4.73, "resistivity_times_mean_free_path_along_best_axis_1e-16_ohm_m2": 13.0, "resistivity_times_mean_free_path_along_worst_axis_1e-16_ohm_m2": 40.2}, "ground_state": {"method": "r²SCAN", "program": "our DFT code", "energy_above_hull_meV_per_atom": 7, "magnetic_order_without_4f_moments": "none"}, "notes_on_the_results": {"notes": ["The plasma frequency is 4.73 eV along a, 2.71 along c and 2.38 along b, with a root mean square of 3.43. On their own k-mesh, these sums have 0.39 states per eV and atom at the Fermi level.", "The resistivity times λ is 13.0 × 10⁻¹⁶ Ω m² along a, 32.6 along c and 40.2 along b, with a harmonic mean of 22.7."]}, "run_times": {"this_property": ["Our DFT code, r²SCAN single point with band energies, 10 runs (14 atoms, 160 k-points): from 16 s (bands at 147 k-points) to 45 s (bands at 1,056 k-points) on 16 vCPUs, summing to 5.0 min.", "BoltzTraP2, band interpolation and Boltzmann transport, 5 runs (14 atoms, 9 bands): from 4 s (50 irreducible k-points) to 33 s (2,112 irreducible k-points) on 4 vCPUs (AMD EPYC), summing to 56 s.", "Together these used 84 vCPU-minutes."]}}